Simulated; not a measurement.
{"formula": "InP", "space_group": "F-43m", "property": "point defect", "of": {"defect": "interstitial Pt"}, "method": {"name": "DD-RSH-CAM supercell at one k-point, with the atoms relaxed from where r²SCAN+rVV10 left them after a search in PBEsol, and corrected for its size, with r²SCAN+rVV10's changes of energy in a larger supercell of 128 atoms", "program": "VASP 6.6.1, with our DFT code for the band gap and the permittivities, and pydefect 0.10.1 for the correction", "known_error": "Only four levels of V to Ni in semiconductors were checked, which were 0.5 eV from measured ones on average and up to 1.2; those tests had no larger supercell, no relaxation in the hybrid and no 4d or 5d guest. This method failed a later check on impurities of many sorts, though it would have passed without the cases in Ge. It missed 6 of 24 measured levels, and we allowed at most a fifth. With each missed one put at a band edge, it was off by 19% of the gap on average, and a guess of mid-gap by 28%. That leaves out 82 more, which it hadn't settled or hadn't been run for. Of the 17 in hosts other than Ge it missed 3, and was off by 14%, against that guess's 25%."}, "notes": ["Charges from +4 to 0 were calculated, in a supercell of 54 atoms whose images lie 12.5 Å apart. There, at one mean-value k-point, away from Γ, VASP relaxed 16 defect structures with PBEsol, and then, with r²SCAN+rVV10, the best at each charge that the defect held. A relaxation stops, often at its first step in the second functional, once it is predicted to gain under 4 meV more in the first or 8 meV in the second, and that gain is counted. One that runs out of steps may have up to 50 meV left. The size correction (after Kumagai and Oba) uses a static permittivity of 12.5.", "Each charge's spin was chosen at a k-point that splits degenerate levels, and in PBEsol unless another came close there, so a higher one may be the true one. Only its likeliest places were calculated, so a lower one may have been missed. Only the nearest neighbours are listed, so longer bonds may be left out.", "Spin–orbit coupling is left out, though it is strong in the 5d shell of Pt, so any level or spin that involves that shell is less sure."], "caution": "The crystal's structure or ground state is in some doubt; see the notes after the results.", "structure": {"cell": {"a": 5.886}, "sites": [["In", "4a", 0, 0, 0], ["P", "4c", 0.25, 0.25, 0.25]], "relaxed_in": "r²SCAN+rVV10", "starting_structure": "a measured one from the Crystallography Open Database"}, "values": {"host_band_gap_eV": 1.46, "stable_charges": [2, 1, 0], "further_charges_may_be_stable": true, "transition_levels": [{"charges": "+2/+1", "above_valence_band_eV": 0.09, "below_conduction_band_eV": 1.36}, {"charges": "+1/0", "above_valence_band_eV": 0.49, "below_conduction_band_eV": 0.97}], "capture_of_a_carrier": {"charge_before": 1, "captures": "electron", "zero_phonon_line_eV": 0.97, "relaxation_energy_eV": 0.19, "mean_phonon_energy_meV": 26, "huang_rhys_factor": 7.4, "classical_barrier_to_nonradiative_capture_eV": 0.77, "emission_peak_if_radiative_eV": 0.77, "emission_width_at_300_K_eV": 0.25}}, "ground_state": {"method": "r²SCAN+rVV10", "program": "our DFT code", "energy_above_hull_meV_per_atom": 0, "magnetic_order": "none"}, "notes_on_the_results": {"notes": ["VASP then relaxed the perfect cell and five of the defect's structures in DD-RSH-CAM, on the same lattice but without dispersion forces. The perfect cell's atoms hardly moved. The valence-band top is the perfect cell's highest level, moved by r²SCAN's step from its k-point to the true top, and the gap of 1.5 eV is DD-RSH-CAM's by our DFT code. DD-RSH-CAM's share of exact exchange falls from 100% at short range to 10% at long range, which is the inverse of the crystal's electronic permittivity, and is half way between at 0.4 Å.", "With r²SCAN+rVV10, VASP also relaxed the states that are stable or nearly so in a larger supercell, of 128 atoms whose images lie 16.6 Å apart, and corrected them likewise. That changed their energies by −0.02 eV at +3, +0.09 eV at +2, +0.08 eV at +1 and +0.05 eV at 0. DD-RSH-CAM wasn't run in that cell, and its energies at those charges are given the same changes.", "As the Fermi level rises through the gap, the defect's charge goes from +2 to +1, then 0. (+2/+1) lies 0.09 eV above the valence-band top and 1.36 eV below the conduction-band bottom. (+1/0) lies 0.49 eV above the valence-band top and 0.97 eV below the conduction-band bottom. No negative state was found to be stable in the gap.", "Counting from the valence-band top, the study from r²SCAN+rVV10's energies, in HSE06's gap of 1.4 eV, has (+2/+1) at 0.11 eV; (+1/0) at 0.46 eV. That puts (+2/+1) 1.31 eV and (+1/0) 0.96 eV below HSE06's conduction-band bottom.", "At a charge of +2, it has 3 P at 2.28 to 2.44 Å and 2 In at 2.74 Å. At a charge of +1, with one unpaired electron and 54% of the atoms' spin on one Pt and one P, it has 3 P at 2.38 to 2.45 Å and 3 In at 2.72 Å. At a charge of 0, it has 3 P at 2.44 Å and 3 In at 2.67 to 2.70 Å.", "The defect's own relaxation in DD-RSH-CAM gained 0.03 eV at +4, 0.01 eV at +3, 0.01 eV at +2, 0.00 eV at +1 and 0.00 eV at 0.", "At a charge of +1 the defect can capture an electron from the conduction-band bottom, which frees 0.97 eV. The atoms then move, by 2.2 amu^½ Å in mass-weighted distance, and give 0.19 eV to phonons, so the emission peaks at 0.77 eV. Of that relaxation, 0.04 eV is the correction for the cell's size, mostly for the ions' polarisation beyond it. The motion and its forces are only those within the cell. By the forces that set off that motion, the phonons' mean energy is 26 meV, and so the Huang–Rhys factor is 7.4. That makes the band 0.17 eV wide at half its height in the cold, and 0.25 eV at 300 K. The two states' parabolas cross 0.77 eV up, which is the classical barrier to capture without light. Any error in DD-RSH-CAM's gap passes into these energies. Stiff modes rule the phonons' mean energy, so the Huang–Rhys factor is a lower bound. This isn't the light of a transition within Pt's own d or f shells, which wasn't calculated. This hybrid's light wasn't checked against measurement.", "Where Pt has a partly filled d or f shell, its levels are less sure, since its starting structures and spins come from semilocal functionals, and a hybrid too can misplace such a shell. No run was made at a negative charge, since the search stops where PBEsol shows no level of the defect's own for more electrons, so such a state isn't ruled out. That near the valence-band top, and at so high a charge, (+2/+1) may not lie in the gap at all, given the error of the correction for the cell's size.", "The functionals r²SCAN+rVV10, HSE06 and DD-RSH-CAM agree that this defect can turn positive (a donor level), and that it is stable at a charge of +2, +1 and 0. A level counts here however deep it is, and needn't dope the crystal. Further charges may be stable in each. Of the levels that can be compared, (+2/+1) differs most: r²SCAN+rVV10, HSE06 and DD-RSH-CAM put it 8%, 4% and 6% of the way up their gaps, and differ by 4% of the gap. These results aren't independent: each hybrid starts from r²SCAN+rVV10's structures and spins and tries no other charge, and r²SCAN+rVV10 takes HSE06's band edges.", "Across a series of dopants between the atoms in this crystal, r²SCAN+rVV10, HSE06 and DD-RSH-CAM agree on the trend of the levels that all three give as values. Among 13 dopants, 31 pairs of those levels have the same charges and lie at least 5% of the gap apart in some functional, and all three put 31 of these pairs in the same order. That leaves out any level that one of them doesn't settle, on which they may agree less. On whether a dopant can turn positive, negative, both or neither anywhere in the gap, they agree for 12 of the 13 whose stable charges all three give.", "The remaining notes are on the crystal's structure and ground state.", "At its size, the gap in r²SCAN+rVV10 is typically 20 to 40% too narrow, by our tests, and can be under half the real one."]}, "run_times": {"this_property": ["Our DFT code, r²SCAN DFPT permittivity and Born charges with their ground state (2 atoms, 432 k-points, 2,000-point k-mesh for the density and further k-points of its own for the field's response): 9 s on 4 vCPUs (Intel Xeon).", "Our DFT code, RPA@r²SCAN dielectric matrix at one q-point with its ground state (2 atoms, 2×2×2 k-mesh, 458 empty bands, 150 eV screening cutoff): 2 s on 4 vCPUs (AMD EPYC).", "Our DFT code, DD-RSH-CAM single point (2 atoms, 7×7×7 k-mesh): 8 s on 16 vCPUs (AMD EPYC).", "Our DFT code, DD-RSH-CAM's screened stand-in single point with band energies (2 atoms, 7×7×7 k-mesh, bands at 2 k-points): 17 s on 16 vCPUs (AMD EPYC).", "Our DFT code, r²SCAN single point, 2 runs (2 atoms): 2 s (6×6×6 k-mesh) and 3 s (9×9×9 k-mesh) on 4 vCPUs (Intel Xeon).", "Our DFT code, r²SCAN single point with band energies, 3 runs (2 atoms): from 4 s (7×7×7 k-mesh, bands at 4 k-points) to 7 s (6×6×6 k-mesh, bands at 45 k-points) on 4 vCPUs, summing to 17 s.", "Our DFT code, HSE06 single point with band energies (2 atoms, 7×7×7 k-mesh, bands at 2 k-points): 11 s on 16 vCPUs (AMD EPYC).", "Our DFT code, r²SCAN DFPT Γ-point phonons, permittivity and Born charges with their ground state (2 atoms, 432 k-points, 2,000-point k-mesh for the density and further k-points of its own for the field's response): 14 s on 4 vCPUs (AMD EPYC).", "pydefect, finite-size charge corrections, 26 runs: 2 s each on 4 vCPUs (AMD EPYC), summing to 52 s.", "Its runs, timed or not, include those on the perfect crystal, and the semilocal search for the defect's structures."]}}